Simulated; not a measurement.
{"formula": "Na7Ba14CaN6", "space_group": "R-3c", "property": "relaxed structure and formation energy", "method": {"name": "r²SCAN+rVV10", "program": "dft"}, "notes": ["A learned potential took the relaxation's first steps, and DFT finished it. No distortion of lower symmetry was looked for, except any that an order of spins or orbitals brings, so the crystal may be unstable against one.", "The hull is built from a list of measured and predicted phases of these elements, in the same method. Most of those were relaxed by a learned potential and then loosely by DFT, which in a few left the potential's cell as it was.", "The states at the Fermi level are averaged over about 0.1 eV.", "A label such as Na1 counts that element's sites, in the structure's order.", "The formation energy is relative to bcc Na, bcc Ba, fcc Ca and N₂ molecules.", "Our list of phases has no other structure of this formula, so none was compared."], "caution": "Some of these results are doubtful; see the notes after them.", "structure": {"cell": {"a": 11.316, "c": 62.973}, "sites": [["Na", "12c", 0, 0, 0.1658], ["Na", "12c", 0, 0, 0.2224], ["Na", "18e", 0.2908, 0, 0.25], ["Ba", "12c", 0, 0, 0.0524], ["Ba", "36f", 0.0119, 0.2782, 0.1205], ["Ba", "36f", 0.0409, 0.4218, 0.6494], ["Ca", "6b", 0, 0, 0], ["N", "36f", 0.0343, 0.1978, 0.0234]], "relaxed_in": "r²SCAN+rVV10", "before_relaxation": {"source": "a calculated one from the Materials Project", "space_group": "R-3c", "cell": {"a": 11.403, "c": 63.316}, "sites": [["Na", "12c", 0, 0, 0.1647], ["Na", "12c", 0, 0, 0.2217], ["Na", "18e", 0.2907, 0, 0.25], ["Ba", "12c", 0, 0, 0.0527], ["Ba", "36f", 0.0105, 0.2757, 0.12], ["Ba", "36f", 0.0382, 0.4202, 0.6494], ["Ca", "6b", 0, 0, 0], ["N", "36f", 0.034, 0.1982, 0.0235]]}}, "values": {"formation_energy_eV_per_atom": -0.464, "energy_above_hull_meV_per_atom": 0, "cohesive_energy_eV_per_atom": 2.97, "band_gap_eV": 0.0, "states_at_fermi_level_per_eV_per_atom": 0.39, "unenhanced_sommerfeld_coefficient_mJ_per_K2_per_mol_of_atoms": 0.93, "density_g_per_cm3": 3.15, "volume_Å3_per_atom": 41.57, "magnetic_order": "ferromagnetic", "kind_of_order_is_decided_in_this_method": false, "net_moment_μB_per_formula_unit": 0.39, "dimensions_of_bonding": 3, "is_polar": false, "nearest_neighbours_Å": {"Ba–N": 2.46, "Ca–N": 2.54, "Na–Na": 3.48}, "neighbours": {"Na1": "1 Na at 3.56 Å and 6 Ba (3 at 4.00 and 3 at 4.20 Å)", "Na2": "5 Na (1 at 3.48, 1 at 3.56 and 3 at 3.72 Å) and 3 Ba at 4.30 Å", "Na3": "2 Na at 3.72 Å (56° apart) and 8 Ba at 4.18 to 4.50 Å", "Ba1": "3 N at 2.76 Å, 1 Ca at 3.30 Å, 6 Ba (3 at 3.79 and 3 at 4.09 Å) and 3 Na at 4.48 Å", "Ba2": "1 N at 2.46 Å, 4 Ba at 4.08 to 4.13 Å and 4 Na at 4.18 to 4.50 Å", "Ba3": "3 N (1 at 2.72, 1 at 2.75 and 1 at 2.77 Å), 1 Ca at 3.26 Å, 6 Ba at 3.76 to 4.13 Å and 2 Na at 4.00 and 4.28 Å", "Ca": "6 N at 2.54 Å [CaN₆ octahedron]", "N": "5 Ba at 2.46 to 2.77 Å and 1 Ca at 2.54 Å [NBa₅Ca octahedron, uneven bonds, angles 76 to 104°]"}, "lowest_mixture_of_other_formulas": [{"formula": "NaBa3N", "space_group": "P6_3/mmc", "share_of_atoms": 0.595, "formation_energy_eV_per_atom": -0.414, "structure_is_from": "the Materials Project"}, {"formula": "Ba2N", "space_group": "R-3m", "share_of_atoms": 0.214, "formation_energy_eV_per_atom": -0.637, "structure_is_from": "the Materials Project"}, {"formula": "Na", "share_of_atoms": 0.131}, {"formula": "Ca3N2", "space_group": "Ia-3", "share_of_atoms": 0.059, "formation_energy_eV_per_atom": -0.999, "structure_is_from": "the Materials Project"}], "energy_above_that_mixture_meV_per_atom": -21}, "notes_on_the_results": {"notes": ["Through their 3 N, Ba1 and Ba3 each share a face with 1 Ca, edges with 3 Ba, and corners with 6 Ba (Ba–N–Ba 103 to 153°). Through its 1 N, Ba2 shares corners with 4 Ba (Ba–N–Ba 103 to 104°) and 1 Ca. Through its 6 N, Ca shares faces with 8 Ba, and corners with 6 Ba. That count leaves out Na.", "The relaxed crystal is itself among the listed phases, one from the Materials Project, and the Materials Project or the COD lists a sample in its space group.", "The magnetic order is undecided, since no order with opposed spins was tried. DFT often gives a metal weak moments that the real one lacks, so this one's may not be real."], "on_the_method": {"known_error": "On compounds with a large volume per atom in our tests, it missed measured formation enthalpies by 0.06 eV per atom and volumes by 1.7% on average. Its competing phases and elements may have used any of our builds. Put on one zero, their energies agreed within 0.13 meV per atom in nine of ten, but about one magnetic run in fifty ended in another state."}}, "run_times": {"relaxation_and_ground_state": ["The learned potential PET-MAD, first guess at the structure, which DFT may not use (56 atoms): 9 s on 4 vCPUs (AMD EPYC).", "r²SCAN+rVV10 single point, 4 runs (56 atoms): from 23 s (4 k-points, spin-polarised) to 2.5 min (25 k-points, spin-polarised, light settings) on 16 vCPUs, summing to 4.3 min.", "r²SCAN+rVV10 relaxation, 4 runs (56 atoms): from 24 s (49 k-points, 2 steps) to 6.2 min (49 k-points, spin-polarised, 5 steps) on 16 vCPUs, summing to 9.7 min.", "r²SCAN+rVV10 single point with band energies (56 atoms, 49 k-points, bands at 26 k-points, spin-polarised): 7.3 min on 16 vCPUs (Intel Xeon).", "Together these used 5.7 vCPU-hours."]}}